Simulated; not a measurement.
{"material": "amorphous SiO₂/largely crystalline HfO₂ with an oxide layer of 75% Sr and 25% Ba", "family": "dipole layers between amorphous silica and largely crystalline hafnia", "design": {"dopant": "Ba", "codopant": "Sr", "share": 75}, "added_cations_1e14_per_cm2": {"Ba": 1.81, "Sr": 5.44}, "method": "Learned potentials made this structure. NEP89 quenched the two films, and PET-MAD relaxed them, and then, with every mass set to 25 u, melted the middle of the stack at 5000 K, held it at 3200 K for 4.5 ps, cooled it to 1400 K in 9 ps and then to 100 K, and relaxed it. r²SCAN at 500 eV (PAW, Γ point, dipole correction) then relaxed it for up to 12 steps, towards 0.12 eV/Å. Atoms tagged 0 stayed where the potentials put them, and those tagged 2 moved as one body. The undoped stacks' and crystalline oxides' values were calculated beforehand in the DFT code, with the same PAW files. A threshold shift is the vacuum step of a blank, which is the same stack with a layer of HfO₂, less this stack's.", "check_against_measurements": "This method missed its check: for six elements, differences between mean shifts were 0.32 V off, where 0.25 was allowed and predicting no change gives 0.44. That supports a large change's direction, and not its size. The other quantities are unchecked. No measured shift was compared for Ba. Measured with Sr alone, in other stacks: the most negative of five caps of unknown dose (Kirsch et al., Applied Physics Letters, 2008), whose shifts were 0.25 to 0.6 V in size (Sivasubramani et al., VLSI Symposium 2007).", "limits": "There is no silicon channel, gate metal or fixed charge, and the layer was put at the interface by hand. The potentials have no explicit long-range electrostatics. PET-MAD's energies favour large dipoles more than r²SCAN's do, so it probably exaggerates differences between layers. The slab's free faces can set its gap. The melt's height is fixed by an assumed volume for each oxide, which the added thickness mostly repeats.", "note": "This is one small glass. Its step scatters from glass to glass by 0.6 to 1.2 V, depending on the layer, so only the mean of many is a prediction. A state's shares are as the DFT code divides it among the atoms, and another division would give other shares.", "zero_of_the_shifts": "The blank only adds HfO₂ to HfO₂, which should shift nothing, yet its vacuum step lies 0.26 ± 0.05 V from that of the stack with no layer, for an unknown cause. So the zero of these shifts is unsure by about that much, and those from the blank were mostly more negative than the measured ones.", "threshold_shift_of_all_cells_V": {"mean": -1.08, "standard_error": 0.088, "cells": 127, "mean_from_the_stack_with_no_layer": -0.823}, "r2SCAN": {"vacuum_step_hafnia_less_silica_eV": -0.586, "slab_gap_eV": 4.216, "highest_filled_state_shares": {"Si": 0.02, "O": 0.95, "Hf": 0.02, "Sr": 0.02, "Ba": 0.0}, "lowest_empty_state_shares": {"Si": 0.0, "O": 0.39, "Hf": 0.61, "Sr": 0.0, "Ba": 0.0}, "threshold_shift_V": -1.506, "largest_force_left_eV_per_angstrom": 0.072, "dopants": {"Ba": {"effective_coordination_number": 5.33, "oxygen_bond_angstrom": 2.727, "share_of_its_oxygens_on_Si": 0.69, "share_of_its_oxygens_on_Hf": 0.31}, "Sr": {"effective_coordination_number": 5.29, "oxygen_bond_angstrom": 2.518, "share_of_its_oxygens_on_Si": 0.48, "share_of_its_oxygens_on_Hf": 0.59}}, "Si_O_Si_bridges": 43, "oxygens_on_one_Si": 10, "O_O_bonds": 0}, "structure_from_the_learned_potentials": {"cell_angstrom": [10.5, 10.5, 29.0], "elements": "Si O Si Si Si O O O O Si O O Si O O O O O Si O O Si O O Si Si O Si O Si O O O O Si O O Si O Si O O O Si Si O Si Si Si O Si O O O Si O O O O O O O O Si O O O O O Si O O O Hf Hf Hf Hf Hf Hf O Hf O Hf O O O O O Hf Hf O O O O Hf O O O Hf O O O O O Hf O O O O Hf Hf Hf Hf O O O O O O O O Hf O Hf O O O Hf O O O O Hf O O O O Hf O Hf O O Hf O Sr O Ba O Sr O O O O O Ba Sr Sr Sr O Sr", "tags": "1111011000111011111000110010011000100100011110010011110001100100001101111212212111112121222112222111121212112122121122111121122111221122222212221111111111111111", "positions_angstrom": [[9.395, 8.591, 11.856], [2.885, 9.226, 12.986], [7.431, 4.719, 16.342], [2.16, 7.033, 9.333], [8.864, 7.868, 6.264], [10.031, 1.735, 12.203], [1.2, 5.729, 9.62], [5.533, 2.681, 6.602], [7.373, 4.471, 5.962], [2.384, 2.802, 8.817], [1.52, 6.924, 13.102], [9.421, 4.249, 10.153], [4.8, 5.677, 11.653], [10.433, 10.126, 8.492], [4.265, 9.593, 10.059], [8.838, 1.222, 9.764], [9.119, 7.86, 10.388], [3.151, 1.55, 9.604], [7.911, 7.53, 9.34], [9.747, 3.645, 5.313], [7.304, 3.575, 8.406], [9.928, 2.061, 5.693], [0.474, 9.059, 11.96], [8.969, 7.813, 13.181], [4.35, 5.27, 8.722], [6.373, 3.944, 7.112], [2.288, 7.81, 10.719], [0.784, 9.171, 7.48], [3.167, 4.187, 8.602], [1.883, 5.319, 12.893], [0.712, 4.603, 11.988], [6.188, 0.344, 5.583], [8.029, 0.079, 7.428], [1.421, 7.861, 8.166], [0.502, 4.476, 10.382], [2.064, 2.247, 7.354], [4.922, 0.519, 7.935], [5.905, 0.863, 11.909], [10.311, 8.581, 6.343], [8.949, 4.845, 6.094], [3.718, 6.763, 8.801], [1.81, 4.743, 14.373], [8.638, 10.008, 11.754], [8.446, 4.624, 8.928], [4.481, 0.59, 9.453], [1.906, 10.106, 6.797], [2.13, 1.106, 6.22], [8.811, 1.083, 11.418], [5.07, 1.144, 6.435], [5.334, 5.141, 7.453], [5.409, 8.683, 10.852], [4.887, 7.325, 11.525], [5.614, 1.274, 10.358], [7.646, 5.939, 9.394], [7.746, 10.481, 5.822], [3.649, 1.097, 5.637], [9.071, 6.394, 5.589], [5.063, 5.034, 10.162], [6.961, 6.343, 18.326], [9.815, 1.931, 7.322], [0.899, 1.515, 5.222], [4.823, 1.386, 12.949], [9.45, 4.824, 7.651], [9.256, 0.728, 8.261], [8.181, 7.773, 7.749], [7.981, 8.925, 5.383], [3.224, 5.269, 12.006], [7.375, 1.595, 12.147], [8.751, 1.072, 5.105], [1.885, 8.272, 12.222], [6.584, 8.342, 9.781], [1.181, 3.093, 9.843], [5.081, 9.216, 19.506], [7.077, 9.207, 23.465], [5.483, 7.671, 18.319], [8.827, 6.623, 22.366], [5.325, 1.371, 22.364], [3.632, 5.105, 19.709], [5.325, 6.621, 22.368], [5.256, 6.414, 20.236], [7.068, 4.91, 19.747], [9.486, 8.386, 16.29], [0.268, 10.069, 16.416], [3.583, 6.637, 18.164], [1.824, 0.002, 23.835], [8.791, 3.864, 19.814], [0.08, 5.214, 21.887], [1.844, 6.407, 20.21], [0.076, 9.21, 23.466], [1.825, 6.621, 22.371], [0.073, 10.464, 21.882], [1.82, 1.217, 20.243], [1.884, 3.888, 20.069], [3.574, 10.459, 21.88], [0.076, 3.958, 23.468], [7.077, 2.484, 22.076], [1.824, 2.808, 23.892], [5.325, 3.877, 19.71], [8.84, 7.329, 18.078], [5.043, 2.083, 15.999], [8.91, 6.43, 20.089], [8.827, 8.059, 23.893], [3.533, 1.129, 18.13], [5.325, 10.5, 23.837], [6.917, 10.418, 19.67], [0.077, 7.74, 22.076], [6.665, 1.103, 18.149], [6.99, 3.854, 17.721], [8.824, 0.0, 23.841], [3.617, 0.03, 19.818], [8.827, 1.372, 22.366], [3.576, 9.208, 23.465], [0.229, 10.338, 19.794], [1.826, 8.061, 23.895], [5.295, 1.131, 20.318], [6.025, 5.156, 15.706], [7.078, 10.458, 21.881], [3.575, 7.734, 22.079], [10.284, 8.742, 18.758], [2.084, 9.195, 19.718], [7.423, 8.814, 18.523], [5.221, 2.533, 17.84], [0.076, 2.492, 22.073], [1.908, 2.572, 18.57], [0.225, 6.284, 18.099], [7.077, 7.734, 22.077], [8.823, 5.25, 23.838], [1.703, 7.632, 18.481], [8.848, 0.672, 20.053], [1.878, 8.665, 16.739], [5.326, 2.808, 23.89], [3.572, 5.207, 21.884], [0.034, 4.922, 19.685], [3.437, 3.786, 17.991], [7.074, 5.208, 21.882], [3.575, 2.485, 22.077], [5.324, 5.249, 23.84], [3.575, 3.956, 23.468], [8.828, 2.809, 23.894], [1.823, 1.373, 22.362], [0.32, 3.583, 18.049], [5.326, 8.059, 23.891], [7.076, 3.956, 23.466], [1.826, 5.251, 23.847], [4.026, 6.235, 15.512], [1.376, 0.601, 15.125], [2.121, 1.031, 12.286], [5.659, 5.135, 12.836], [8.816, 2.21, 17.81], [8.535, 5.912, 16.535], [0.539, 0.825, 18.036], [9.167, 0.612, 15.812], [5.199, 8.303, 16.457], [8.231, 3.619, 15.414], [7.5, 9.307, 14.991], [10.175, 2.432, 14.537], [6.093, 3.208, 14.076], [10.196, 6.542, 14.911], [5.978, 9.708, 12.002], [3.66, 10.416, 15.721]]}, "structure_after_r2SCAN": {"cell_angstrom": [10.5, 10.5, 29.0], "elements": "Si O Si Si Si O O O O Si O O Si O O O O O Si O O Si O O Si Si O Si O Si O O O O Si O O Si O Si O O O Si Si O Si Si Si O Si O O O Si O O O O O O O O Si O O O O O Si O O O Hf Hf Hf Hf Hf Hf O Hf O Hf O O O O O Hf Hf O O O O Hf O O O Hf O O O O O Hf O O O O Hf Hf Hf Hf O O O O O O O O Hf O Hf O O O Hf O O O O Hf O O O O Hf O Hf O O Hf O Sr O Ba O Sr O O O O O Ba Sr Sr Sr O Sr", "tags": "1111011000111011111000110010011000100100011110010011110001100100001101111212212111112121222112222111121212112122121122111121122111221122222212221111111111111111", "positions_angstrom": [[9.5, 8.626, 11.79], [2.992, 9.325, 12.862], [7.628, 5.241, 16.034], [2.171, 7.036, 9.313], [8.864, 7.868, 6.264], [10.065, 1.857, 12.071], [1.203, 5.747, 9.626], [5.533, 2.681, 6.602], [7.373, 4.471, 5.962], [2.384, 2.802, 8.817], [1.679, 6.997, 13.002], [9.432, 4.265, 10.162], [4.878, 5.722, 11.577], [10.433, 10.126, 8.492], [4.305, 9.62, 10.034], [8.808, 1.227, 9.736], [9.186, 7.928, 10.318], [3.148, 1.554, 9.583], [7.944, 7.546, 9.338], [9.747, 3.645, 5.313], [7.304, 3.575, 8.406], [9.928, 2.061, 5.693], [0.568, 9.13, 11.876], [9.117, 7.808, 13.087], [4.35, 5.27, 8.722], [6.373, 3.944, 7.112], [2.346, 7.867, 10.646], [0.784, 9.171, 7.48], [3.167, 4.187, 8.602], [1.99, 5.385, 12.838], [0.792, 4.63, 11.98], [6.188, 0.344, 5.583], [8.029, 0.079, 7.428], [1.421, 7.861, 8.166], [0.516, 4.488, 10.381], [2.064, 2.247, 7.354], [4.922, 0.519, 7.935], [5.933, 0.905, 11.926], [10.311, 8.581, 6.343], [8.949, 4.845, 6.094], [3.718, 6.763, 8.801], [1.895, 4.843, 14.322], [8.725, 10.049, 11.778], [8.449, 4.628, 8.936], [4.49, 0.619, 9.455], [1.906, 10.106, 6.797], [2.13, 1.106, 6.22], [8.847, 1.119, 11.387], [5.07, 1.144, 6.435], [5.334, 5.141, 7.453], [5.444, 8.725, 10.828], [4.887, 7.369, 11.465], [5.565, 1.345, 10.396], [7.678, 5.955, 9.414], [7.746, 10.481, 5.822], [3.649, 1.097, 5.637], [9.071, 6.394, 5.589], [5.121, 5.04, 10.111], [7.132, 6.936, 17.995], [9.815, 1.931, 7.322], [0.899, 1.515, 5.222], [4.943, 1.41, 13.054], [9.45, 4.824, 7.651], [9.256, 0.728, 8.261], [8.181, 7.773, 7.749], [7.981, 8.925, 5.383], [3.321, 5.267, 11.946], [7.416, 1.616, 12.101], [8.751, 1.072, 5.105], [1.989, 8.36, 12.134], [6.628, 8.37, 9.777], [1.18, 3.103, 9.831], [5.274, 9.846, 19.127], [7.273, 9.838, 23.068], [5.674, 8.267, 17.99], [9.023, 7.254, 21.969], [5.521, 2.002, 21.966], [3.819, 5.711, 19.337], [5.521, 7.251, 21.97], [5.425, 7.043, 19.857], [7.27, 5.494, 19.381], [9.693, 8.886, 15.96], [0.426, 10.584, 16.058], [3.766, 7.23, 17.81], [2.02, 0.633, 23.437], [9.011, 4.469, 19.449], [0.276, 5.845, 21.49], [2.024, 7.007, 19.83], [0.272, 9.84, 23.068], [2.021, 7.252, 21.973], [0.269, 11.094, 21.484], [2.01, 1.843, 19.847], [2.073, 4.487, 19.676], [3.77, 11.09, 21.482], [0.272, 4.588, 23.07], [7.273, 3.115, 21.678], [2.019, 3.439, 23.494], [5.507, 4.494, 19.385], [9.015, 7.92, 17.753], [5.206, 2.666, 15.764], [9.123, 7.038, 19.712], [9.023, 8.689, 23.496], [3.696, 1.721, 17.759], [5.521, 11.13, 23.439], [7.118, 11.016, 19.285], [0.273, 8.371, 21.678], [6.899, 1.661, 17.753], [7.182, 4.41, 17.429], [9.02, 0.631, 23.443], [3.801, 0.639, 19.44], [9.023, 2.003, 21.968], [3.772, 9.838, 23.067], [0.431, 10.961, 19.398], [2.022, 8.692, 23.497], [5.486, 1.786, 19.882], [6.24, 5.634, 15.366], [7.274, 11.088, 21.483], [3.771, 8.364, 21.681], [10.476, 9.349, 18.385], [2.279, 9.814, 19.326], [7.612, 9.396, 18.167], [5.422, 3.083, 17.602], [0.271, 3.122, 21.676], [2.107, 3.187, 18.161], [0.43, 6.878, 17.701], [7.273, 8.365, 21.679], [9.019, 5.88, 23.44], [1.892, 8.237, 18.123], [9.047, 1.278, 19.651], [2.054, 9.174, 16.357], [5.522, 3.438, 23.493], [3.768, 5.838, 21.487], [0.244, 5.518, 19.299], [3.652, 4.409, 17.62], [7.269, 5.839, 21.485], [3.771, 3.115, 21.679], [5.52, 5.88, 23.442], [3.77, 4.587, 23.07], [9.023, 3.439, 23.496], [2.019, 2.004, 21.965], [0.523, 4.192, 17.637], [5.522, 8.69, 23.493], [7.272, 4.586, 23.068], [2.022, 5.882, 23.449], [4.189, 6.586, 15.347], [1.56, 1.062, 14.739], [2.105, 1.101, 12.201], [5.85, 5.245, 12.676], [9.03, 2.777, 17.431], [8.689, 6.451, 16.269], [0.748, 1.417, 17.626], [9.341, 1.103, 15.46], [5.401, 8.809, 16.105], [8.486, 4.129, 15.175], [7.67, 9.574, 14.632], [10.402, 2.961, 14.228], [6.414, 3.42, 13.909], [10.54, 6.864, 14.931], [6.024, 9.753, 11.968], [3.923, 10.934, 15.382]]}, "run_times": ["melt and quench of 2 cells with the learned potential PET-MAD, 64 runs (160 atoms): 2,636 to 7,212 s each on 4 vCPUs (AMD EPYC, Intel Xeon).", "r²SCAN relaxation, 127 runs (160 atoms): 93 to 1,221 s each on 16 vCPUs (AMD EPYC, Intel Xeon).", "HSE06 single point, 4 runs (160 atoms): 686 to 1,504 s each on 16 vCPUs (AMD EPYC, Intel Xeon)."]}